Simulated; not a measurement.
{"formula": "CsTiBr4", "space_group": "C2/c", "property": "orbital make-up of the electronic states", "method": {"name": "r²SCAN+U+rVV10 (U = 1.4 eV on Ti), with Löwdin's projections of the states", "program": "our DFT code", "known_error": "In our tests on eleven compounds of Cr to Ni, VASP's U, which acts on other orbitals than our DFT code's, gave the d states 1 to 9 points more of the valence edge, in one made the lowest empty state another band's, and moved the d states' centre up by up to 0.4 eV and the anion's p down by up to 0.6 in the five where those were compared, while another choice of orbitals often changes a share by 10 to 60% of itself."}, "notes": ["Our DFT code projects the states on free atoms' orbitals, made orthogonal by Löwdin's method, and our own script averages over energy, so counts and shares are approximate.", "A shell's centre is the mean energy of the middle 80% of its filled states, over all its element's atoms, and its marks are the means around their 10% and 90% points. Its count includes its share of the bonds, so a formally empty shell has one too.", "Energies are from the valence-band top, and states are counted down to −17 eV. A shell may have gaps between its marks, so its centre is a mean and needn't be a level. Weight in a distant band can pull a mark far out, and the centre too.", "The U lowers the filled states of the shell that it acts on and raises the empty ones, so these figures depend on its size.", "The shares of the highest filled and the lowest empty state are means over any states that are degenerate with them. Those within 0.3 eV can differ, since a flatter band nearby can outweigh that state.", "The rest of the states lies in shells that aren't named, such as most elements' outer s, or in no orbital, as between the atoms. Most metals' empty p shells aren't projected on, so their neighbours' counts and shares take in part of that weight.", "The empty d shell of Cs isn't projected on, so the other atoms' shares take in part of that weight.", "These states are calculated without spin–orbit coupling, which would split Br 4p and Cs 5p.", "The remaining notes are on the crystal's structure and ground state.", "In our tests on five chlorides and bromides, the gap in r²SCAN with a U was up to 1.5 eV too narrow.", "r²SCAN+U+rVV10 can choose the wrong magnetic order, or give one to a crystal that really has none.", "A U can give moments to a compound with one d electron that really has none, as it does the metal SrVO₃, and VO₂, whose ions really pair."], "caution": "The crystal's structure or ground state is in some doubt; see the notes after the results.", "structure": {"cell": {"a": 8.478, "b": 13.867, "c": 7.964, "beta": 106.66}, "sites": [["Cs", "4e", 0, 0.167, 0.25], ["Ti", "4e", 0, 0.4897, 0.25], ["Br", "8f", 0.0055, 0.3717, 0.5287], ["Br", "8f", 0.1977, 0.0405, 0.6619]], "relaxed_in": "r²SCAN+U+rVV10 (U = 1.4 eV on Ti)", "starting_structure": "a calculated one from the Alexandria database"}, "values": {"filled_shells": {"Cs 5p": {"electrons_per_atom": 6.0, "centre_eV": -7.44, "lower_mark_eV": -7.5, "upper_mark_eV": -7.4}, "Ti 3d": {"electrons_per_atom": 2.5, "centre_eV": -1.81, "lower_mark_eV": null, "upper_mark_eV": -0.1}, "Br 4p": {"electrons_per_atom": 5.5, "centre_eV": -2.17, "lower_mark_eV": -3.6, "upper_mark_eV": -1.0}}, "shares_within_0.3_eV_of_the_valence_band_top_percent": {"Ti 3d": 79, "Br 4p": 20, "the rest": 2}, "shares_within_0.3_eV_of_the_conduction_band_bottom_percent": {"Ti 3d": 85, "Br 4p": 13, "the rest": 2}, "shares_of_the_highest_filled_state_percent": {"Ti 3d": 76, "Br 4p": 23, "the rest": 1}, "shares_of_the_lowest_empty_state_percent": {"Ti 3d": 86, "Br 4p": 11, "the rest": 3}, "other_spins_edge_below_the_valence_band_top_eV": 0.62, "other_spins_edge_above_the_conduction_band_bottom_eV": 0.66, "top_and_bottom_have_opposite_spins": false}, "ground_state": {"method": "r²SCAN+U+rVV10", "program": "our DFT code", "energy_above_hull_meV_per_atom": 82, "magnetic_order": "ferromagnetic", "kind_of_order_is_decided_in_this_method": false}, "notes_on_the_results": {"notes": ["Part of Ti 3d lies far down, among the s bands, which pull its lower mark down to −5.3 eV, so that isn't given as a value.", "The highest energy at which Cs 5p holds most of the states is −7.35 eV, and the next band begins 3.00 eV above that.", "The remaining notes are on the crystal's structure and ground state.", "The crystal's relaxation moved far from the starting structure.", "The magnetic order is undecided, since the lowest states are too close to rank with confidence.", "The electrons with a U may settle in several states, and this is the lowest that a search found in this cell."]}, "run_times": {"this_property": ["Our DFT code, r²SCAN+U+rVV10 single point with density of states (12 atoms, 4×4×4 k-mesh, 8×8×8 k-mesh for the density of states, spin-polarised): 1.7 min on 16 vCPUs (Intel Xeon)."]}}